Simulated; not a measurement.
{"formula": "Cu3NbO4", "space_group": "I-42m", "property": "band gap", "method": {"name": "HSE06, without phonons or spin–orbit coupling, but for the values that name the coupling", "program": "dft", "known_error": "In our tests on nine compounds of Cu with an early transition metal, HSE06 was usually too wide, by 0.3 eV on average, and in two such oxides of Ag it was within 0.25."}, "notes": ["HSE06's band edges were sought on its k-mesh, at points where the ground state's bands lie at or near their edges, and where its own levels pointed to a narrower gap. So a place that symmetry doesn't fix is usually taken from those bands, and is only rough.", "The change that spin–orbit coupling makes to the gap is from HSE06 made self-consistent with it.", "Coordinates of k are in the reciprocal axes of the conventional cell.", "The remaining notes are on the crystal's structure and ground state.", "r²SCAN binds monovalent Cu in oxides too weakly against divalent Cu and the metal, by about 0.1 eV for each Cu atom in our test against measurement. So it makes Cu₂O unstable against CuO and Cu, though the real one is stable.", "r²SCAN puts Cu's and Ag's filled d levels too high, so such a compound's gap is typically 0.8 to 1.5 eV too narrow, and can close."], "values": {"band_gap_eV": 1.37, "gap_type": "indirect", "valence_top_at": "near k = (0.33, 0, 0)", "conduction_bottom_at": "Γ", "least_direct_gap_eV": 1.43, "least_direct_gap_at": "Γ", "band_gap_with_spin_orbit_eV": 1.35, "least_direct_gap_with_spin_orbit_eV": 1.41}, "structure": {"cell": {"a": 4.65, "c": 9.142}, "sites": [["Cu", "2a", 0, 0, 0], ["Cu", "4d", 0, 0.5, 0.25], ["Nb", "2b", 0, 0, 0.5], ["O", "8i", 0.2347, 0.2347, 0.3816]], "relaxed_in": "r²SCAN", "starting_structure": "a calculated one from the Open Quantum Materials Database"}, "ground_state": {"method": "r²SCAN", "program": "dft", "energy_above_hull_meV_per_atom": 206, "band_gap_eV": 0.0, "magnetic_order": "none"}, "notes_on_the_results": {"notes": ["The structure was relaxed as a metal's, since r²SCAN leaves it no gap."]}, "run_times": {"this_property": ["HSE06 single point with band energies (8 atoms, 147 k-points, bands at 5 k-points): 20 s on 16 vCPUs (AMD EPYC).", "r²SCAN+SOC single point with band energies (8 atoms, 245 k-points, with a search for the band edges over many further k-points): 13 s on 16 vCPUs (AMD EPYC).", "HSE06+SOC single point with band energies (8 atoms, 147 k-points, bands at 2 k-points): 2.3 min on 16 vCPUs (AMD EPYC).", "Together these used 46 vCPU-minutes."]}}